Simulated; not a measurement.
{"formula": "BaHfF6", "space_group": "Cmme", "property": "point defect", "of": {"defect": "F vacancy", "site": ["F", "16o", 0.1922, 0.1259, 0.7525]}, "method": {"name": "DD-RSH-CAM supercell at one k-point, with the atoms held where r²SCAN left them after a search in PBEsol, and corrected for its size", "program": "VASP 6.6.1, with our DFT code for the band gap and the permittivities, and pydefect 0.10.1 for the correction", "known_error": "Seven anion vacancies' levels were 0.2 eV from measured ones on average."}, "notes": ["The remaining notes are on the crystal's structure and ground state.", "The gap of a halide in r²SCAN is typically 25 to 35% too narrow, by our tests.", "With spin–orbit coupling a gap in r²SCAN is usually too narrow, so it needn't be nearer the real one than the gap without."], "caution": "Some of these results are doubtful; see the notes after them.", "structure": {"cell": {"a": 7.578, "b": 11.487, "c": 5.459}, "sites": [["Ba", "4g", 0, 0.25, 0.4375], ["Hf", "4a", 0.25, 0, 0], ["F", "8m", 0, 0.0656, 0.1571], ["F", "16o", 0.1922, 0.1259, 0.7525]], "relaxed_in": "r²SCAN", "starting_structure": "a calculated one from the Materials Project"}, "values": {"host_band_gap_eV": 13.26, "stable_charges": [1, 0, -1], "further_charges_may_be_stable": true, "transition_levels": [{"charges": "+1/0", "above_valence_band_eV": 11.08, "below_conduction_band_eV": 2.18}, {"charges": "0/-1", "above_valence_band_eV": 11.15, "below_conduction_band_eV": 2.11}]}, "ground_state": {"method": "r²SCAN", "program": "our DFT code", "energy_above_hull_meV_per_atom": 9, "magnetic_order": "none"}, "notes_on_the_results": {"notes": ["Charges from +1 to −1 were calculated, in a supercell of 96 atoms whose images lie 10.9 Å apart. There, at one mean-value k-point, away from Γ, VASP relaxed seven defect structures with PBEsol, and then, with r²SCAN, the best at each charge that the defect held. A relaxation stops, often at its first step in the second functional, once it is predicted to gain under 4 meV more in the first or 8 meV in the second, and that gain is counted. One that runs out of steps may have up to 50 meV left. The size correction (after Kumagai and Oba) uses a static permittivity of 8.2 to 13.3 by axis. Of two sites it is on the one that is lowest at a charge of +1, by 0.02 eV in PBEsol. Its other charges were started only there, and on another site its levels may differ.", "VASP then ran DD-RSH-CAM on three of the defect's structures and on the perfect cell, with the atoms held. Those are the states that were stable in r²SCAN or might become so, and the hybrid hasn't tested any other charge. The valence-band top is the perfect cell's highest level, moved by r²SCAN's step from its k-point to the true top, and the gap of 13.3 eV is DD-RSH-CAM's by our DFT code. These values leave out spin–orbit coupling, which narrows the ground state's gap by 0.13 eV. DD-RSH-CAM's share of exact exchange falls from 100% at short range to 42% at long range, which is the inverse of the crystal's electronic permittivity, and is half way between at 0.3 Å. Where a band edge is made of d levels whose shell isn't full, DD-RSH-CAM's gap can be far too wide: by 1 to 3 eV in the monoxides from MnO to NiO (Liu et al., 2020, J. Phys.: Condens. Matter 32, 015502). In our tests it is 0.7 eV too wide in TiO₂, whose shell is empty, and in LiCoO₂, whose cobalt has no moment, it is 6.5 eV where HSE06 gives 4.2.", "As the Fermi level rises through the gap, the defect's charge seems to go from +1 to 0, then −1. (+1/0) lies 11.08 eV above the valence-band top and 2.18 eV below the conduction-band bottom. (0/−1) lies 11.15 eV above the valence-band top and 2.11 eV below the conduction-band bottom.", "Counting from the valence-band top, the study from r²SCAN's energies, in HSE06's gap of 9.5 eV, has (+1/0) at 8.13 eV; (0/−1) at 8.42 eV. That puts (+1/0) 1.40 eV and (0/−1) 1.11 eV below HSE06's conduction-band bottom.", "At a charge of +1, one F atom nearby moves 2.2 Å, into the empty site (so that the vacancy is then on that atom's site), and then has 1 Hf at 2.00 Å and 1 Ba at 2.73 Å. At a charge of 0, with one unpaired electron and 81% of the atoms' spin on one Hf, its nearest Hf (at first 2.03 Å away) moves by under 0.05 Å on average. At a charge of −1, its nearest Hf (at first 2.03 Å away) moves about 0.1 Å inwards.", "At a charge of +1 the vacancy has moved from the site that is named to a neighbouring one, which may be of another kind. Only the nearest neighbours are listed, so longer bonds may be left out.", "The study in r²SCAN has these doubts, which the hybrid hasn't tested. A separate search, for the crystal's doping limits, found this defect lower, with a formation energy at the valence-band top of 9.25 eV at a charge of −1, though perhaps on another site. So a stable charge or a level may be missing or wrong here.", "The charge 0 is stable by only 0.04 eV, which is within this method's error, so it may not be stable at all. In the study in r²SCAN, the last electron at a charge of −1 is bound hardly more deeply, if at all, than one that traps itself in the perfect crystal, which gains 1.53 eV with its self-interaction avoided. So it may belong or pass to the host, and that charge may not be stable.", "The remaining notes are on the crystal's structure and ground state.", "The crystal lies 9 meV per atom above another structure of this formula, one built by analogy with a form of BaZrF₆, in space group P2_1/c."]}, "run_times": {"this_property": ["Our DFT code, r²SCAN DFPT permittivity and Born charges with their ground state (16 atoms, 48 k-points, further k-points of its own for the field's response): 11 s on 16 vCPUs (AMD EPYC).", "Our DFT code, RPA@r²SCAN dielectric matrix at one q-point with its ground state (16 atoms, 2 k-points, 991 empty bands, 150 eV screening cutoff): 15 s on 16 vCPUs (AMD EPYC).", "Our DFT code, DD-RSH-CAM single point (16 atoms, 36 k-points): 48 s on 16 vCPUs (AMD EPYC).", "Our DFT code, DD-RSH-CAM's screened stand-in single point with band energies (16 atoms, 36 k-points, bands at 4 k-points): 1.7 min on 16 vCPUs (AMD EPYC).", "Our DFT code, r²SCAN single point (16 atoms, 48 k-points): 10 s on 4 vCPUs (AMD EPYC).", "Our DFT code, HSE06 single point with band energies (16 atoms, 36 k-points, bands at 4 k-points): 68 s on 16 vCPUs (AMD EPYC).", "Our DFT code, r²SCAN single point with band energies (16 atoms, 90 k-points, bands at 4 k-points): 14 s on 4 vCPUs (AMD EPYC).", "Our DFT code, r²SCAN DFPT Γ-point phonons, permittivity and Born charges with their ground state (16 atoms, 48 k-points, further k-points of its own for the field's response): 31 s on 16 vCPUs (AMD EPYC).", "pydefect, finite-size charge corrections, 8 runs: 2 to 3 s each on 4 vCPUs, summing to 18 s.", "Its runs, timed or not, include those on the perfect crystal, and the semilocal search for the defect's structures."]}}